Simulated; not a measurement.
{"formula": "Rh2IrO6", "space_group": "Pnnm", "property": "optical response and colour of a metal", "method": {"name": "r²SCAN", "program": "dft", "known_error": "In our tests on 21 metals, its reflectance near 633 nm missed the measured one by 4 percentage points in the median, but by 19 to 28 in copper, TiN and AuAl₂, and in an earlier test by 38 in VN."}, "notes": ["The spectrum is that of independent particles, without local fields or spin–orbit coupling. The free electrons' damping isn't calculated, but taken as 0.1 eV. The transitions between bands are smeared by 0.1 eV, and their lifetimes, which would smooth peaks and dips, are left out.", "A reflectance is a flat surface's at normal incidence, and the colour is that of its mirror reflection in daylight. They and ε are means over polarisations. The film is free-standing and has that mean ε, and the sunlight is AM1.5G. The sphere is far smaller than the wavelength, and a value for a range is a mean over photon energy. The dip is the lowest clear local minimum from 390 to 750 nm, and its place is only rough.", "Correlation, which makes the electrons of a narrow d band heavier, is left out, so the real plasma energies are probably lower.", "The lowest plasmon is taken as the first energy at which ε₁ rises through zero with an ε₂ under 2, or under 5 if that zero is sharp. The strongest peak of energy loss can lie far higher. Over 8 eV ε₁ often grazes zero, so the plasmon can be many eV wide, and another zero could have counted. Its energy hasn't been tested against measurement."], "structure": {"cell": {"a": 4.306, "b": 5.299, "c": 8.533}, "sites": [["Rh", "4e", 0, 0, 0.1814], ["Ir", "2c", 0, 0.5, 0], ["O", "4g", 0.2122, 0.1636, 0], ["O", "8h", 0.234, 0.6713, 0.1616]], "relaxed_in": "r²SCAN", "starting_structure": "a calculated one from the Alexandria database"}, "values": {"unscreened_plasma_energy_of_free_electrons_eV": 2.24, "least_unscreened_plasma_energy_over_polarisations_eV": 1.32, "polarisation_of_plasmon_and_onset": "along c", "lowest_plasmon_eV": 10.33, "interband_onset_eV": null, "reflectance_percent": {"450 nm": 30, "550 nm": 26, "633 nm": 28, "650 nm": 28}, "permittivity_at_633_nm": {"ε1": 4.3, "ε2": 5.8}, "dip_in_reflectance": {"wavelength_nm": 560, "reflectance_percent": 26}, "interband_ε2": {"0.5 eV": 20, "0.75 eV": 19, "1 eV": 16, "1.25 eV": 11, "1.5 eV": 9.4, "2 eV": 5.7, "3 eV": 6.4, "5 eV": 7.1}, "colour_CIELAB": {"L*": 59, "a*": 1, "b*": -3, "C*": 4}, "sunlight_absorbed_by_an_opaque_piece_percent": 64, "daylight_through_a_10_nm_film_percent": 55, "width_of_hyperbolic_range_eV": 0.0, "absorption_of_a_small_sphere_in_water_um2_per_um3": {"400 to 700 nm": 15, "700 to 1350 nm": 9.9}, "mean_interband_ε2_from_800_to_2500_nm": 15}, "ground_state": {"method": "r²SCAN", "program": "dft", "energy_above_hull_meV_per_atom": 98, "magnetic_order": "none"}, "notes_on_the_results": {"notes": ["The free electrons' plasma energy is 2.24 eV (1.5 along a, 1.3 along b and 3.3 along c). The plasmon is given for light polarised along c, where the crystal conducts best. That polarisation's ε₁ first rises through zero at 1.68 eV, but with an ε₂ of 6.9 that is too damped to count as a plasmon. The lowest zero that is sharp, or has little loss, is the plasmon at 10.33 eV.", "Up to 8 eV, the mean ε₂ of the transitions between bands has local peaks of 7.0 at 2.6 eV and 7.9 at 6.0 eV. For light polarised along c, the ε₂ of the transitions between bands is already over 1 at 0.3 eV, the lowest energy that is looked at, so no onset is given. A clear window, in which it stays under 1 just above the plasmon, is looked for only where the plasmon lies under 5 eV.", "At 633 nm, depending on the polarisation, it reflects 27% along a, 29% along b and 27% along c, a contrast of 2 points.", "Between 0.5 and 5 eV, a small sphere of it in water absorbs with its most prominent peak at 1.68 eV, where its cross-section for each volume is 15 μm² per μm³ and ε is 0.03 + 6.9i for the polarisation that absorbs most. By 5 eV that cross-section has risen further, to 36. The sphere's plasmon needs ε₁ near −3.5 and a small ε₂.", "From 6.13 eV to 8 eV, the highest that is looked at, ε₁ is negative for one polarisation and positive for another, and that is the widest of several such stretches. But to count as hyperbolic it has to be larger in size than ε₂ in both, and no such range is 0.05 eV wide. Within that stretch it comes nearest at 6.68 eV, where ε is 1.2 + 4.5i along a, 2.2 + 6.2i along b and −1.9 + 5.3i along c.", "The remaining notes are on the crystal's structure and ground state.", "The crystal lies 98 meV per atom above another structure of this formula, one built by analogy with a form of Rh₂OsO₆, in space group P4_2/mnm."]}, "run_times": {"this_property": ["r²SCAN single point with independent-particle optics (18 atoms, 320 k-points, 160-point k-mesh for the optics, 183 bands, k·p interpolation between the k-points): 53 s on 16 vCPUs (Intel Xeon)."]}}